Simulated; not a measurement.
{"formula": "YP5", "space_group": "P2_1/m", "property": "surface energy and band edges", "of": {"face": "(1 0 -1)", "termination": "2 P, with YP2 at 1.83 Å beneath it as cut"}, "method": {"name": "r²SCAN on a slab, with HSE06 for the band edges that are marked so", "program": "dft", "known_error": "In our tests on ten faces, ionisation energies were on average 0.4 eV off in HSE06 and 0.8 in r²SCAN, and up to 1.1 and 1.7 too low (MgO), and seven faces' affinities 0.3 and 0.4 eV off on average, and up to 0.9 and 1.2; the surface energy is untested."}, "notes": ["The band edges given are the crystal's own.", "Broken P–P bonds may be left dangling, and a face that rebonds can have a far lower energy and other band edges.", "The surface stress is rough: in our test on one face of a metal, it went from 0.8 to 1.9 N/m with the mesh and the thickness.", "The cut isn't flat, but goes round some atoms.", "The cut breaks 16.3 Y–P (2.97 to 3.04 Å) and 3.3 P–P (2.21 Å) bonds per nm², for the two new faces together.", "The slab is bare and stoichiometric. A learned potential (PET-OMat) chose its cut and starting positions, from which r²SCAN relaxed it, with its middle held. A reconstruction may have been missed."], "caution": "Some of these results are doubtful; see the notes after them.", "values": {"surface_energy_J_per_m2": 0.92, "ionisation_energy_eV": 5.64, "electron_affinity_eV": 5.3, "ionisation_energy_hse06_eV": 6.09, "electron_affinity_hse06_eV": 5.38, "work_function_eV": 4.98, "gap_at_face_eV": 0.0, "tensile_surface_stress_averaged_over_directions_N_per_m": 0.4, "outer_atoms_move_out_from_slab_middle_A": {"P": -0.45}}, "structure": {"cell": {"a": 4.97, "b": 9.419, "c": 5.367, "beta": 102.24}, "sites": [["Y", "2e", 0.003, 0.25, 0.3475], ["P", "2e", 0.2809, 0.25, 0.8936], ["P", "4f", 0.2881, 0.5287, 0.4035], ["P", "4f", 0.3847, 0.5919, 0.0456]], "relaxed_in": "r²SCAN", "starting_structure": "a calculated one from the Materials Project", "slab": {"atoms": 60, "thickness_A": 20.1, "surface_cell": {"a": 6.5, "b": 9.42, "gamma": 90.0}}}, "ground_state": {"method": "r²SCAN", "program": "dft", "energy_above_hull_meV_per_atom": 0, "magnetic_order": "none"}, "notes_on_the_results": {"notes": ["Relaxing forms new P–P bonds of 2.21 Å in place of severed ones.", "It moves P atoms by up to 1.4 Å, so the values are of a face that has rearranged, and may no longer end as it was cut.", "The face has states of its own at the Fermi level. Moments or a larger reconstruction could open a gap and lower the energy.", "In the slab's middle the Fermi level lies 0.3 eV above the crystal's gap. In a thick crystal, charge would pass between the face and the inside and bend the bands, so the ionisation energy and the affinity may be too high by about as much.", "HSE06 was run on a mesh that is coarse for a slab with no gap, so its band edges are less sure.", "Another cut of this face gives 0.79 J/m².", "The remaining notes are on the crystal's structure and ground state.", "In r²SCAN, a gap as narrow as this crystal's is often half the real one, or less."]}, "run_times": {"this_property": ["The learned potential PET-OMat, first guess at the structure, which DFT may not use (12 atoms): 8 s on 4 vCPUs (Intel Xeon).", "The learned potential PET-OMat, screening and relaxations of candidate slabs, 3 runs (at most 128 atoms): from 97 s (1 face) to 4.6 min (14 faces) on 16 vCPUs, summing to 8.1 min.", "r²SCAN relaxation in a fixed cell, 10 runs (cell with vacuum): from 23 s (36 atoms, 12 k-points, 5 steps) to 67 s (60 atoms, 24 k-points, 8 steps) on 16 vCPUs (AMD EPYC), summing to 6.3 min.", "r²SCAN single point, 13 runs: from 7 s (24 atoms, 63 k-points) to 56 s (60 atoms, 54 k-points, cell with vacuum) on 16 vCPUs (AMD EPYC), summing to 5.0 min.", "r²SCAN single point, 5 runs: from 11 s (12 atoms, 126 k-points) to 25 s (36 atoms, 6 k-points, cell with vacuum) on 4 vCPUs (AMD EPYC), summing to 86 s.", "r²SCAN single point with band energies, 3 runs (cell with vacuum): from 37 s (60 atoms, 15 k-points, bands at 14 k-points) to 59 s (84 atoms, 9 k-points, bands at 12 k-points) on 16 vCPUs (AMD EPYC), summing to 2.3 min.", "r²SCAN single point with band energies, 2 runs (12 atoms, bands at 1 k-point): 9 s (72 k-points) and 10 s (90 k-points) on 4 vCPUs (AMD EPYC).", "HSE06 single point with band energies (12 atoms, 72 k-points, bands at 2 k-points): 24 s on 16 vCPUs (AMD EPYC).", "HSE06 single point, 4 runs (cell with vacuum): from 9.7 min (36 atoms, 6 k-points) to 74 min (60 atoms, 4 k-points) on 16 vCPUs (AMD EPYC), summing to 2.1 h.", "Together these used 39 vCPU-hours.", "These runs were for 5 cuts of its faces together."]}}